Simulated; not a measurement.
{"formula": "LaPt2Zn", "space_group": "Pmmn", "property": "relaxed structure and formation energy", "method": {"name": "r²SCAN", "program": "our DFT code", "known_error": "On alloys and other crystals with few anions or none in our tests, it missed measured formation enthalpies by 0.05 eV per atom and volumes by 1.5% on average. Its competing phases and elements may have used any of our builds. Put on one zero, their energies agreed within 0.13 meV per atom in nine of ten, but about one magnetic run in fifty ended in another state."}, "notes": ["A learned potential took the relaxation's first steps, and DFT finished it. No distortion of lower symmetry was looked for, except any that an order of spins or orbitals brings, so the crystal may be unstable against one.", "The values with spin–orbit coupling rest on a further run, with no atom moved. All the others leave it out. In our tests on six compounds, our DFT code and VASP differed by 0.01 eV per atom on average in the coupling's effect on the formation energy.", "The hull is built from a list of measured and predicted phases of these elements, in the same method. Most of those were relaxed by a learned potential and then loosely by DFT, which in a few left the potential's cell as it was.", "In our tests the cohesive energies of 22 transition metals missed by 0.4 eV per atom on average, and a compound carries its elements' errors in proportion.", "The states at the Fermi level are averaged over about 0.1 eV.", "The formation energy is relative to double hcp La, fcc Pt and hcp Zn."], "caution": "Some of these results are doubtful; see the notes after them.", "structure": {"origin_choice": 2, "cell": {"a": 4.359, "b": 6.813, "c": 5.588}, "sites": [["La", "2a", 0.25, 0.25, 0.152], ["Pt", "4e", 0.25, 0.0448, 0.6556], ["Zn", "2b", 0.25, 0.75, 0.3506]], "relaxed_in": "r²SCAN", "before_relaxation": {"source": "a calculated one from the Alexandria database", "space_group": "Pmmn", "origin_choice": 2, "cell": {"a": 4.425, "b": 6.817, "c": 5.573}, "sites": [["La", "2a", 0.25, 0.25, 0.155], ["Pt", "4e", 0.25, 0.0431, 0.6574], ["Zn", "2b", 0.25, 0.75, 0.3405]]}}, "values": {"formation_energy_eV_per_atom": -0.971, "energy_above_hull_meV_per_atom": 50, "cohesive_energy_eV_per_atom": 5.16, "band_gap_eV": 0.0, "states_at_fermi_level_per_eV_per_atom": 0.35, "unenhanced_sommerfeld_coefficient_mJ_per_K2_per_mol_of_atoms": 0.83, "density_g_per_cm3": 11.9, "volume_Å3_per_atom": 20.75, "magnetic_order": "none", "formation_energy_with_spin_orbit_eV_per_atom": -0.933, "band_gap_with_spin_orbit_eV": 0.0, "states_at_fermi_level_with_spin_orbit_per_eV_per_atom": 0.36, "dimensions_of_bonding": 3, "is_polar": false, "nearest_neighbours_Å": {"Pt–Zn": 2.59, "La–Pt": 3.11}, "neighbours": {"La": "8 Pt (2 at 3.11, 2 at 3.14 and 4 at 3.15 Å) and 6 Zn (2 at 3.53, 2 at 3.55 and 2 at 3.58 Å)", "Pt": "3 Zn (2 at 2.59 and 1 at 2.63 Å), 3 Pt (1 at 2.80 and 2 at 2.85 Å) and 4 La (1 at 3.11, 1 at 3.14 and 2 at 3.15 Å)", "Zn": "6 Pt (4 at 2.59 and 2 at 2.63 Å) and 6 La (2 at 3.53, 2 at 3.55 and 2 at 3.58 Å) [distorted icosahedron]"}, "lowest_mixture_of_other_formulas": [{"formula": "La6Pt13Zn4", "space_group": "Im-3m", "share_of_atoms": 0.411, "formation_energy_eV_per_atom": -1.074, "structure_is_by_analogy": true}, {"formula": "La2Pt3Zn2", "space_group": "Cmcm", "share_of_atoms": 0.375, "formation_energy_eV_per_atom": -1.018, "structure_is_from": "Alexandria"}, {"formula": "LaPt3Zn2", "space_group": "P6/mmm", "share_of_atoms": 0.214, "formation_energy_eV_per_atom": -0.927, "structure_is_by_analogy": true}], "energy_above_that_mixture_meV_per_atom": 50}, "notes_on_the_results": {"notes": ["Another structure of this formula, one from Alexandria in space group R-3m, lies 26 meV per atom below the crystal. That structure has a formation energy of −0.997 eV per atom and 20.7 Å³ per atom, and is listed with 4 atoms in its primitive cell. On its own mesh of k-points, that structure's gap is zero in r²SCAN.", "No lower state came from starting with parallel spins."]}, "run_times": {"relaxation_and_ground_state": ["The learned potential PET-MAD, first guess at the structure, which DFT may not use (8 atoms): 12 s on 4 vCPUs (Intel Xeon).", "Our DFT code, r²SCAN single point, 5 runs (8 atoms): from 9 s (60 k-points, spin-polarised) to 24 s (540 k-points) on 4 vCPUs (Intel Xeon), summing to 72 s.", "Our DFT code, r²SCAN relaxation (8 atoms, 240 k-points, 5 steps): 9 s on 16 vCPUs (AMD EPYC).", "Our DFT code, r²SCAN single point with band energies (8 atoms, 280 k-points, bands at 246 k-points): 6 s on 16 vCPUs (AMD EPYC).", "Our DFT code, r²SCAN single point with density of states (8 atoms, 128 k-points, 1,024-point k-mesh for the density of states): 6 s on 16 vCPUs (AMD EPYC).", "Our DFT code, r²SCAN+SOC single point with density of states (8 atoms, 128 k-points, 1,024-point k-mesh for the density of states): 18 s on 16 vCPUs (AMD EPYC).", "Together these used 16 vCPU-minutes."]}}